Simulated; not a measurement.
{"formula": "In3GaN4", "space_group": "Cm", "property": "point defect", "of": {"defect": "Sn on In's site", "site": ["In", "2a", 0.4888, 0, 0.4893]}, "method": {"name": "HSE06 supercell at one k-point, with the atoms relaxed from where r²SCAN left them after a search in PBEsol, and corrected for its size, with r²SCAN's changes of energy in a larger supercell of 144 atoms", "program": "VASP 6.6.1, with our DFT code for the band gap and the permittivities, and pydefect 0.10.1 for the correction", "known_error": "Twenty donors' levels were 0.13 eV from measured ones on average, but the eight deeper than 0.1 eV were 0.3 off and the worst 1.2; those tests had no larger supercell and no relaxation in the hybrid."}, "notes": ["Only the nearest neighbours are listed, so longer bonds may be left out. An element's sites are numbered in the order in which the structure lists them.", "A shallow level's depth isn't the hybrid's own, since the model takes its mass and permittivity from the study in r²SCAN."], "caution": "Some of these results are doubtful; see the notes after them.", "values": {"host_band_gap_eV": 1.02, "stable_charges": [1, 0], "further_charges_may_be_stable": true, "transition_levels": [{"charges": "+1/0", "above_valence_band_eV": 1.02, "below_conduction_band_eV": 0.0, "kind": "shallow donor"}]}, "structure": {"cell": {"a": 12.681, "b": 3.449, "c": 5.992, "beta": 117.93}, "sites": [["In", "2a", 0, 0, 0], ["In", "2a", 0.2441, 0, 0.9068], ["In", "2a", 0.4888, 0, 0.4893], ["Ga", "2a", 0.7457, 0, 0.4176], ["N", "2a", 0.1947, 0, 0.2137], ["N", "2a", 0.4337, 0, 0.0975], ["N", "2a", 0.6827, 0, 0.6624], ["N", "2a", 0.9213, 0, 0.5933]], "relaxed_in": "r²SCAN", "starting_structure": "an ordered model of a disordered alloy, made by putting other elements into a structure from the Materials Project or the Crystallography Open Database and relaxing it with the learned potential PET-OMat"}, "ground_state": {"method": "r²SCAN", "program": "our DFT code", "energy_above_hull_meV_per_atom": 47, "magnetic_order": "none"}, "notes_on_the_results": {"notes": ["Charges from +1 to −1 were calculated, in a supercell of 72 atoms whose images lie 10.3 Å apart. There, at one mean-value k-point, away from Γ, VASP relaxed 30 defect structures with PBEsol, and then, with r²SCAN, the best at each charge that the defect held. A relaxation stops, often at its first step in the second functional, once it is predicted to gain under 4 meV more in the first or 8 meV in the second, and that gain is counted. One that runs out of steps may have up to 50 meV left. The size correction (after Kumagai and Oba) uses a static permittivity of 11.9 to 13.2 by axis, from our DFT code's perturbation theory with r²SCAN. That functional gives this crystal a direct gap of only 0.33 eV, so the permittivity is a rough one, from a coarse k-mesh that avoids the points of high symmetry. Each of three sites of In had its own search through the charges. The numbers here are for the site In3, on which the defect costs least in r²SCAN, to within 0.05 eV, at a charge of +1.", "VASP then relaxed the perfect cell and two of the defect's structures in HSE06, on the same lattice. The perfect cell's atoms moved by up to 0.01 Å, which gained 0.01 eV, and the defect's structures were given the same moves beforehand. The valence-band top is the perfect cell's highest level, moved by r²SCAN's step from its k-point to the true top. The gap of 1.02 eV is HSE06's by our DFT code on r²SCAN's structure, plus the 0.01 eV by which relaxing widened it at the cell's k-point.", "With r²SCAN, VASP also relaxed the states that are stable or nearly so in a larger supercell, of 144 atoms whose images lie 13.2 Å apart, and corrected them likewise. That changed their energies by −0.01 eV at +1. HSE06 wasn't run in that cell, and its energies at those charges are given the same changes.", "As the Fermi level rises through the gap, the defect's charge goes from +1 to 0. (+1/0) is shallow: no deeper state of its electron was found, and a hydrogen-like model with a calculated band mass of 0.082 free-electron masses binds it by under 0.01 eV. No negative state was found to be stable in the gap.", "Counting from the valence-band top, the study from r²SCAN's energies, in HSE06's gap of 1.01 eV on r²SCAN's structure, has (+1/0) shallow, under 0.01 eV from the conduction-band bottom by a hydrogen-like model.", "At a charge of +1, it has 4 N at 2.04 to 2.10 Å, where In had 4 N at 2.11 to 2.18 Å.", "In HSE06 some of the charge is in a band at a charge of 0, so that state is left out.", "The defect's own relaxation in HSE06 gained 0.00 eV at +1.", "At a charge of −1 the extra electrons spread widely from each of the search's usual starting structures that settled in PBEsol, whose conduction band lies too low. So four distorted starting structures were relaxed again at a k-point where that band lies 0.84 eV higher. None gave a settled structure with those electrons localised in the gap. A DX centre isn't ruled out.", "The levels on the other sites are only for information, and are from r²SCAN's energies in the first supercell, counted from HSE06's valence-band top. On In1 it costs 0.01 eV more in mid-gap, and has (+1/0) shallow, under 0.01 eV from the conduction-band bottom by a hydrogen-like model. On In2 it costs 0.12 eV more in mid-gap, and has (+1/0) shallow, under 0.01 eV from the conduction-band bottom by a hydrogen-like model.", "These further numbers aren't settled. A state at a charge of 0 isn't counted, since some of the charge is in a band. If it is counted, then by HSE06's own states, at +1 and 0, (+1/0) lies 0.92 eV inside the conduction band. The energy of so spread an electron depends on the cell. At its one k-point, the perfect crystal's lowest empty level lies 1.24 eV above the conduction-band bottom, and the electron gains up to 0.13 eV by exchange with itself.", "The remaining notes are on the crystal's structure and ground state.", "Another structure of this formula, one from the Materials Project in space group P6_3mc, lies 26 meV per atom below the crystal.", "In r²SCAN, a gap as narrow as this crystal's is often half the real one, or less."]}, "run_times": {"this_property": ["Our DFT code, r²SCAN single point (8 atoms, 80 k-points): 6 s on 4 vCPUs (Intel Xeon 6975P-C).", "Our DFT code, HSE06 single point with band energies (8 atoms, 135 k-points, bands at 1 k-point): 65 s on 16 vCPUs (AMD EPYC).", "Our DFT code, r²SCAN single point with band energies (8 atoms, 225 k-points, bands at 4 k-points): 16 s on 4 vCPUs (Intel Xeon).", "Our DFT code, r²SCAN DFPT permittivity and Born charges with their ground state (8 atoms, 80 k-points): 64 s on 16 vCPUs (AMD EPYC).", "Our DFT code, r²SCAN DFPT Γ-point phonons with their ground state (8 atoms, 80 k-points): 5.4 min on 16 vCPUs (AMD EPYC).", "pydefect, finite-size charge corrections, 29 runs: 2 to 3 s each on 4 vCPUs, summing to 70 s.", "Its runs, timed or not, include those on the perfect crystal, and the semilocal search for the defect's structures."]}}